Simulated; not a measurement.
{"formula": "Na2PdS8O26", "space_group": "P2_1/c", "property": "Bader charges", "method": {"name": "r²SCAN, with Bader's analysis of the density", "program": "our DFT code", "known_error": "In our tests on over 100 crystals, our DFT code's and VASP's mean charges of an element differed by 0.01 e in the median, and by about 0.3 e at most, in perchlorates, where our DFT code's match a calculation with all the electrons."}, "notes": ["Sites are numbered by element in the order of the structure's list, and are given only where an element's atoms differ by 0.05 e or more.", "A Bader charge is not an oxidation state: in a salt it's usually smaller, and in an alloy it also counts how the atoms share the space.", "Our own script averages the atoms' charges, and gives any maximum of the density on a bond between two like atoms of a non-metal or metalloid to those atoms.", "The remaining notes are on the crystal's structure and ground state.", "In our tests on compounds of Rh, Ir, Pd, Pt or Au with oxygen or a halogen, the gap in r²SCAN was typically 30 to 50% narrower than HSE06's, which may itself be too wide."], "values": {"mean_charges_e": {"Na": 0.93, "Pd": 1.07, "S": 3.92, "O": -1.32}, "charges_of_unlike_sites_e": {"O1": -1.34, "O2": -1.37, "O3": -1.27, "O4": -1.25, "O5": -1.33, "O6": -1.27, "O7": -1.37, "O8": -1.36, "O9": -1.36, "O10": -1.25, "O11": -1.35, "O12": -1.36, "O13": -1.24}, "mean_basin_volumes_Å3": {"Na": 9.1, "Pd": 20.2, "S": 4.0, "O": 16.7}}, "structure": {"cell": {"a": 7.07, "b": 16.082, "c": 9.326, "beta": 101.02}, "sites": [["Na", "4e", 0.2508, 0.123, 0.6182], ["Pd", "2a", 0, 0, 0], ["S", "4e", 0.155, 0.7055, 0.1963], ["S", "4e", 0.2178, 0.6168, 0.7393], ["S", "4e", 0.2859, 0.1503, 0.0483], ["S", "4e", 0.4575, 0.5889, 0.191], ["O", "4e", 0.0043, 0.6609, 0.1068], ["O", "4e", 0.0605, 0.6023, 0.8117], ["O", "4e", 0.1209, 0.1057, 0.0886], ["O", "4e", 0.1492, 0.7044, 0.6352], ["O", "4e", 0.1863, 0.7041, 0.3505], ["O", "4e", 0.2292, 0.5603, 0.6164], ["O", "4e", 0.3057, 0.2309, 0.1137], ["O", "4e", 0.3129, 0.5264, 0.1654], ["O", "4e", 0.312, 0.1393, 0.9019], ["O", "4e", 0.3595, 0.6782, 0.1471], ["O", "4e", 0.3809, 0.0877, 0.3786], ["O", "4e", 0.4033, 0.6343, 0.8238], ["O", "4e", 0.4814, 0.0946, 0.1389]], "relaxed_in": "r²SCAN", "starting_structure": "a calculated one from the Materials Project"}, "ground_state": {"method": "r²SCAN", "program": "our DFT code", "energy_above_hull_meV_per_atom": 0, "magnetic_order": "none"}, "notes_on_the_results": {"notes": ["The basins leave out 3% of the cell, where the density is under 0.001 electrons per bohr³."]}, "run_times": {"this_property": ["Our DFT code, r²SCAN single point with Bader charges (74 atoms, 40 k-points): 44 s on 16 vCPUs (AMD EPYC)."]}}